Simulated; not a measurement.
{"formula": "Li2V3O6", "space_group": "P1", "property": "band gap", "method": {"name": "HSE06, without phonons or spin–orbit coupling", "program": "dft", "known_error": "In our tests on seven magnetic oxides of Ti or V, HSE06's gap was 0.9 to 2.2 eV wider than the measured one."}, "notes": ["Whether the gap is direct is judged in the zone of the magnetic cell, which is twice as large as the crystal's primitive cell and folds its bands.", "HSE06 can hold up moments and open a false gap in a compound that is really a metal, as many with one d electron or a mixed valence are.", "The remaining notes are on the crystal's structure and ground state.", "r²SCAN+U can choose the wrong magnetic order, or give one to a crystal that really has none.", "With a U, an order of the d orbitals can distort a crystal far more than it really does."], "caution": "The crystal's structure or ground state is in some doubt; see the notes after the results.", "values": {"band_gap_eV": 2.06, "gap_type": "indirect", "least_direct_gap_eV": 2.09, "sizes_of_the_largest_moments_within_atomic_spheres_μB": {"V": 1.45}}, "structure": {"cell": {"a": 2.95, "b": 6.007, "c": 6.411, "alpha": 103.98, "beta": 103.19, "gamma": 90.1}, "sites": [["Li", "1a", 0, 0, 0], ["Li", "1a", 0.3202, 0.6354, 0.6527], ["V", "1a", 0.0133, 0.4698, 0.0104], ["V", "1a", 0.3427, 0.1673, 0.6432], ["V", "1a", 0.6527, 0.8202, 0.3279], ["O", "1a", 0.16, 0.037, 0.3254], ["O", "1a", 0.1627, 0.6034, 0.3284], ["O", "1a", 0.489, 0.2357, 0.9705], ["O", "1a", 0.5149, 0.7177, 0.0144], ["O", "1a", 0.84, 0.9201, 0.6399], ["O", "1a", 0.844, 0.4005, 0.6817]], "relaxed_in": "r²SCAN+U (U = 1 eV on V)", "starting_structure": "a calculated one from the Materials Project"}, "ground_state": {"method": "r²SCAN+U", "program": "dft", "energy_above_hull_meV_per_atom": 54, "band_gap_eV": 0.87, "magnetic_order": "antiferromagnetic"}, "notes_on_the_results": {"notes": ["The remaining notes are on the crystal's structure and ground state.", "The crystal's structure is within 0.1 Å of space group C2.", "The crystal's relaxation began in space group C2/m with 11 atoms in the primitive cell, and didn't keep that symmetry.", "Against the structure on which the magnetic orders were first compared, the lowest one's relaxation strains the crystal by up to 1.5% and shifts atoms by up to 0.06 Å."]}, "run_times": {"this_property": ["HSE06 single point with band energies (22 atoms, 36 k-points, bands at 6 k-points, spin-polarised): 67 s on 16 vCPUs (Intel Xeon)."]}}